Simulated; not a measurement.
{"formula": "CuRe2O8", "space_group": "P-1", "property": "relaxed structure and formation energy", "method": {"name": "r²SCAN+rVV10", "program": "our DFT code", "known_error": "On layered crystals in our tests, it missed measured formation enthalpies by 0.08 eV per atom and volumes by 1.9% on average. Its competing phases and elements may have used any of our builds. Put on one zero, their energies agreed within 0.13 meV per atom in nine of ten, but about one magnetic run in fifty ended in another state."}, "notes": ["A learned potential took the relaxation's first steps, and DFT finished it. No distortion of lower symmetry was looked for, except any that an order of spins or orbitals brings, so the crystal may be unstable against one.", "The values with spin–orbit coupling rest on a further run, with no atom moved and the spins started along c. All the others leave it out. In our tests on six compounds, our DFT code and VASP differed by 0.01 eV per atom on average in the coupling's effect on the formation energy.", "The hull is built from a list of measured and predicted phases of these elements, in the same method. Most of those were relaxed by a learned potential and then loosely by DFT, which in a few left the potential's cell as it was.", "In our tests the cohesive energies of 22 transition metals missed by 0.4 eV per atom on average, and a compound carries its elements' errors in proportion.", "A label such as O1 counts that element's sites, in the structure's order.", "The formation energy is relative to fcc Cu, hcp Re and O₂ molecules.", "Without a U, the gap in r²SCAN+rVV10 of a compound with moments on an open d shell can be several times too narrow.", "r²SCAN+rVV10 can choose the wrong magnetic order, or give one to a crystal that really has none."], "caution": "Some of these results are doubtful; see the notes after them.", "structure": {"cell": {"a": 5.15, "b": 5.206, "c": 6.944, "alpha": 91.59, "beta": 92.23, "gamma": 116.89}, "sites": [["Cu", "1a", 0, 0, 0], ["Re", "2i", 0.3341, 0.6723, 0.744], ["O", "2i", 0.0458, 0.7186, 0.8368], ["O", "2i", 0.3032, 0.3443, 0.8105], ["O", "2i", 0.3161, 0.676, 0.4989], ["O", "2i", 0.3325, 0.0504, 0.165]], "relaxed_in": "r²SCAN+rVV10", "before_relaxation": {"source": "a calculated one, made by putting other elements into a structure from the Materials Project or the Crystallography Open Database and relaxing it with the learned potential PET-OMat", "space_group": "P-3", "cell": {"a": 5.439, "c": 7.289}, "sites": [["Cu", "1a", 0, 0, 0], ["Re", "2d", "1/3", "2/3", 0.2438], ["O", "2d", "1/3", "2/3", 0.4807], ["O", "6g", 0.0631, 0.3333, 0.1636]]}}, "values": {"formation_energy_eV_per_atom": -1.54, "energy_above_hull_meV_per_atom": 0, "cohesive_energy_eV_per_atom": 5.44, "band_gap_eV": 1.08, "gap_is_direct": false, "least_direct_gap_eV": 1.11, "density_g_per_cm3": 5.65, "volume_Å3_per_atom": 15.06, "magnetic_order": "ferromagnetic", "kind_of_order_is_decided_in_this_method": false, "net_moment_μB_per_formula_unit": 1.0, "formation_energy_with_spin_orbit_eV_per_atom": -1.527, "band_gap_with_spin_orbit_eV": 1.07, "dimensions_of_bonding": 2, "is_polar": false, "nearest_neighbours_Å": {"Re–O": 1.7, "Cu–O": 1.93}, "neighbours": {"Cu": "6 O (4 at 1.93 and 2 at 2.27 Å) [CuO₆ octahedron, uneven bonds]", "Re": "4 O (1 at 1.70, 1 at 1.72 and 2 at 1.75 Å) [ReO₄ tetrahedron]", "O1": "1 Re at 1.75 Å and 1 Cu at 1.93 Å (Re–O–Cu 137°)", "O2": "1 Re at 1.72 Å and 1 Cu at 2.27 Å (Re–O–Cu 134°)", "O3": "1 Re at 1.70 Å", "O4": "1 Re at 1.75 Å and 1 Cu at 1.93 Å (Re–O–Cu 139°)"}, "shortest_distances_of_other_pairs_Å": {"Cu–Re": 3.43}, "lowest_mixture_of_other_formulas": [{"formula": "Re2O7", "space_group": "P2_12_12_1", "share_of_atoms": 0.818, "formation_energy_eV_per_atom": -1.647, "structure_is_from": "the Materials Project"}, {"formula": "CuO", "space_group": "C2/c", "share_of_atoms": 0.182, "formation_energy_eV_per_atom": -0.803, "structure_is_from": "the Materials Project"}], "energy_above_that_mixture_meV_per_atom": -46}, "measured": ["Measured on Cu(ReO4)2 (C2/m): saturation moment per atom 0.09091 μB (powder, 2 K, VSM M-H curve to 9 T)."], "notes_on_the_results": {"notes": ["The crystal's relaxation began in space group P-3 with 11 atoms in the primitive cell, and didn't keep that symmetry.", "Through its 6 O, Cu shares corners with 6 Re. Through its 4 O, Re shares corners with 3 Cu.", "The strongest bonds, judged by their lengths, form layers, and the shortest contact between those is O–O at 2.93 Å.", "Another structure of this formula, one from OQMD in space group C2/m, lies 3 meV per atom below the crystal, which counts as a tie, and its volume is about 3% smaller.", "The magnetic order is undecided, since the lowest states are too close to rank with confidence.", "The starting structure's symmetry leaves electrons in a partly filled degenerate level, so strains that split it were tried too, and led to this state.", "The band gap is indirect, from the zone-boundary point k = (0, 0.5, −0.5) to a point near k = (0.08, 0.16, −0.04). Both edges of the gap belong to the minority spin. The least direct gap within one spin lies at the zone-boundary point k = (0, 0.5, −0.5). Here k is in the reciprocal axes of the conventional cell."]}, "run_times": {"relaxation_and_ground_state": ["Our DFT code, r²SCAN+rVV10 single point, 4 runs (11 atoms): from 7 s (150 k-points, light settings) to 11 s (72 k-points, spin-polarised) on 4 vCPUs (AMD EPYC), summing to 36 s.", "Our DFT code, r²SCAN+rVV10 single point, 27 runs (spin-polarised): from 5 s (11 atoms, 150 k-points, light settings) to 35 s (22 atoms, 40 k-points, light settings) on 16 vCPUs, summing to 4.2 min.", "Our DFT code, r²SCAN+rVV10 relaxation, 5 runs (spin-polarised): from 14 s (11 atoms, 648 k-points, 2 steps) to 60 s (22 atoms, 72 k-points, 15 steps) on 16 vCPUs (AMD EPYC), summing to 2.7 min.", "Our DFT code, r²SCAN+rVV10 single point with band energies, 3 runs (11 atoms, spin-polarised): from 6 s (48 k-points, bands at 16 k-points) to 18 s (245 k-points, bands at 197 k-points) on 16 vCPUs (AMD EPYC), summing to 38 s.", "Our DFT code, r²SCAN+rVV10+SOC single point with band energies (11 atoms, 48 k-points, bands at 16 k-points): 16 s on 16 vCPUs (AMD EPYC).", "Together these used 2.1 vCPU-hours."]}}